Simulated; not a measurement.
{"formula": "MnIr3", "space_group": "Pmmm", "property": "magnetocrystalline anisotropy and orbital moments", "method": {"name": "r²SCAN with spin–orbit coupling, in the projected form, by second variation, summed by tetrahedra", "program": "dft", "known_error": "On 20 ferromagnetic metals in our tests, given their measured structures and orders, it had the measured easy direction for 16 and the anisotropy constant within a factor of two for 10, but another order can reverse its sign. r²SCAN has no unique form for spins that can tilt. On 60 random magnets with small cells, in the DFT code but with smearing, older PAW data and coarser k-meshes, the spin–orbit part in its multicollinear form, which we trust less, differed from the projected form's by a median of 21%, and had the other sign for 6. In the projected form, second variation came within 10% of self-consistent runs for 56 of the 58 of those that had both."}, "notes": ["In the calculated order, spins are opposed in all of the Mn–Mn pairs at 2.72 Å and in none at 3.78 Å. The real crystal's pattern can be another.", "With so heavy an element, second variation can be a third off a self-consistent result.", "The anisotropy is for 0 K, and includes the dipolar energy. We haven't tested the orbital moments against measurements.", "The remaining notes are on the crystal's structure and ground state.", "r²SCAN can give a metal moments that are too large, or that the real one lacks, and can choose the wrong order."], "caution": "The crystal's structure or ground state is in some doubt; see the notes after the results.", "values": {"anisotropy_constant_MJ_per_m3": 11.1, "anisotropy_energy_meV_per_magnetic_atom": 3.9, "easy_axis": "a", "hard_axis": "b", "direction_is_clear_of_the_k_point_error": true, "orbital_moments_μB": {"spins along a": {"Mn": 0.089}, "spins along c": {"Mn": 0.074}}}, "structure": {"cell": {"a": 2.722, "b": 3.785, "c": 5.419}, "sites": [["Mn", "1a", 0, 0, 0], ["Ir", "1c", 0, 0, 0.5], ["Ir", "2t", 0.5, 0.5, 0.2479]], "relaxed_in": "r²SCAN", "starting_structure": "a calculated one from the Alexandria database"}, "ground_state": {"method": "r²SCAN", "program": "dft", "energy_above_hull_meV_per_atom": 47, "magnetic_order": "antiferromagnetic"}, "notes_on_the_results": {"notes": ["Spin–orbit coupling is added to the collinear state by second variation. In r²SCAN the spin moments within atomic spheres are Mn ±3.48 μB.", "The easiest direction is a. Spins along c cost 3.88 meV per magnetic atom more, and along b, the hardest, 9.52. The barrier between the first two is K = 11.13 MJ/m³, to within about 0.22 from the k-points and how they are summed.", "In meV per magnetic atom, the energy along c less that along a is made of +3.99 from spin–orbit coupling in second variation with smearing, −0.03 from removing the smearing and −0.08 from the dipolar fields between the atoms (without a sample's shape). Half the change in each element's spin–orbit energy is Mn +0.69, Ir +2.59. That splits what two elements cause together equally between them, and would add up to the first part if second order were exact.", "Orbital moments are means over a site's atoms, projected on orthogonalised (Löwdin) atomic orbitals, in second variation, and positive where parallel to the atom's spin.", "The dipolar part is summed over the spin density of the run without spin–orbit coupling. It leaves out each atom's field on itself, taking an atom to be all the points that lie nearest to it.", "In its projected form, r²SCAN sees the spin density only along the direction that is being tested, so a tilt of the spins away from that direction has no exchange field.", "The finest k-mesh has 10,368 points. The directions' energies are summed on it by tetrahedra, which have no smearing but converge more slowly with the k-mesh. The density, the spin and orbital moments and the elements' shares have a Gaussian smearing of 0.1 eV. The PAW data and the cutoff, of 627 eV, are the defaults of the DFT code.", "The remaining notes are on the crystal's structure and ground state.", "Another structure of this formula, one built by analogy with a form of FeIr₃, in space group I4/mmm, lies 31 meV per atom below the crystal."]}, "run_times": {"this_property": ["r²SCAN single point (8 atoms, 384 k-points, spin-polarised): 32 s on 4 vCPUs (Intel Xeon).", "NumPy and SciPy, dipolar sum over the spin density: 5 s on 4 vCPUs (Intel Xeon).", "r²SCAN single point with force-theorem magnetic anisotropy, continued from the converged state, 2 runs (8 atoms, 384 k-points, spin-polarised): 5.8 min (3,072-point k-mesh for the non-self-consistent bands) and 13 min (10,368-point k-mesh for the non-self-consistent bands) on 4 vCPUs (Intel Xeon).", "Together these used 79 vCPU-minutes."]}}